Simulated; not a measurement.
{"formula": "Ti3Si", "space_group": "P4_2/n", "property": "vacancy", "of": {"defect": "Ti vacancy", "site": ["Ti", "8g", 0.0334, 0.5704, 0.2464], "charge": 0}, "method": {"name": "r²SCAN supercell, relaxed in a fixed cell", "program": "dft", "known_error": "In 25 pure metals the vacancy's energy was 0.3 eV from the measured one on average and up to 1.1 eV off; no alloy or metallic compound was checked, and of magnetic compounds only two oxides, whose O vacancies were 0.3 and 0.9 eV too high."}, "notes": ["It is in an antiferromagnetic supercell of 64 atoms that repeats every 10.2 Å.", "An element's sites are numbered in the order in which the structure lists them.", "The remaining notes are on the crystal's structure and ground state.", "r²SCAN can give a metal moments that are too large, or that the real one lacks, and can choose the wrong order."], "caution": "Some of these results are doubtful; see the notes after them.", "structure": {"origin_choice": 2, "cell": {"a": 10.14, "c": 5.095}, "sites": [["Ti", "8g", 0.0334, 0.5704, 0.2464], ["Ti", "8g", 0.1068, 0.2203, 0.0289], ["Ti", "8g", 0.1414, 0.6677, 0.7167], ["Si", "8g", 0.0456, 0.2063, 0.536]], "relaxed_in": "r²SCAN", "starting_structure": "a calculated one from the Materials Project"}, "values": {"formation_energy_with_its_atom_put_in_its_element_eV": 2.93, "the_same_with_no_atom_moved_eV": 3.09, "element_as": "ω-Ti (space group P6/mmm, lower in r²SCAN than its usual form)", "change_of_net_moment_muB": 2.2}, "ground_state": {"method": "r²SCAN", "program": "dft", "energy_above_hull_meV_per_atom": 8, "magnetic_order": "antiferromagnetic"}, "notes_on_the_results": {"notes": ["Of the sites that DFT relaxed, the cheapest is Ti1.", "Relaxing moves the nearest atoms: 3 Si by 0.01 Å inwards on average; 7 Ti by between 0.07 Å inwards and 0.12 Å outwards.", "A learned potential (PET-OMat) gave DFT its first guesses, and found no other low minimum by pushing the atoms around this vacancy. Also relaxed: Ti3 from its first guess, 0.23 eV higher (its largest move is Ti's 0.19 Å); Ti2, 0.26 eV higher (its largest move is Ti's 0.15 Å); Ti3 from a pushed guess, 0.36 eV higher (its largest move is Ti's 1.39 Å and its shortest new contact is Si–Ti at 2.99 Å). That comparison is only on the relaxation's coarser k-points.", "The crystal lies above a mixture that has elemental Ti, so Ti's chemical potential in it may be above the element's, which would raise the energy by as much."]}, "run_times": {"this_property": ["The learned potential PET-OMat, relaxations of a supercell with a vacancy (63 atoms, 3 defect positions): 4.0 min on 16 vCPUs (AMD EPYC).", "r²SCAN relaxation in a fixed cell, 6 runs (3×3×3 k-mesh, spin-polarised): from 2.6 min (64 atoms, 4 steps) to 15 min (63 atoms, 6 steps) on 16 vCPUs, summing to 53 min.", "r²SCAN single point, 6 runs (spin-polarised): from 54 s (32 atoms, 54 k-points) to 9.6 min (63 atoms, 160 k-points) on 16 vCPUs (AMD EPYC), summing to 19 min.", "Together these used 20 vCPU-hours.", "Its runs, timed or not, include those on the perfect crystal, but not any shared ones behind its element's energy."]}}